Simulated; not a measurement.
{"formula": "LiBa2As2", "space_group": "C2/m", "property": "spin–orbit splittings at the band edges", "method": {"name": "r²SCAN with spin–orbit coupling", "program": "dft", "known_error": "In our tests on 11 semiconductors with no atom heavier than tellurium, r²SCAN's split-off energies were typically 5% under the measured ones (in Carrier and Wei, arXiv:cond-mat/0403409), while its gaps are usually too narrow, and its spin splittings have had only one test against measurement (Sakano et al., arXiv:1205.3005)."}, "notes": ["The bands, and so the gap, were made self-consistent with spin–orbit coupling, with no atom moved.", "The crystal has an inversion, which with time reversal keeps every level twofold, so no band's spins are split.", "Coordinates of k are in the reciprocal axes of the conventional cell."], "caution": "The crystal's structure or ground state is in some doubt; see the notes after the results.", "structure": {"cell": {"a": 11.872, "b": 4.523, "c": 11.506, "beta": 110.13}, "sites": [["Li", "4i", 0.0863, 0, 0.3293], ["Ba", "4i", 0.1918, 0, 0.6485], ["Ba", "4i", 0.4113, 0, 0.0877], ["As", "4i", 0.1553, 0, 0.1457], ["As", "4i", 0.4558, 0, 0.5843]], "relaxed_in": "r²SCAN+rVV10", "starting_structure": "a calculated one from the Alexandria database"}, "values": {"r²SCAN_gap_without_the_coupling_eV": 0.91, "r²SCAN_gap_with_the_coupling_eV": 0.91, "valence_top_at": "zone-boundary point k = (1, 0, 0)", "conduction_bottom_at": "zone-boundary point k = (0.5, 0.5, 0)", "valence_spin_splitting_meV": 0, "valence_spin_splitting_coefficient_α_eV_Å": 0, "conduction_spin_splitting_meV": 0, "conduction_spin_splitting_coefficient_α_eV_Å": 0}, "ground_state": {"method": "r²SCAN+rVV10", "program": "dft", "energy_above_hull_meV_per_atom": 51, "magnetic_order": "none"}, "notes_on_the_results": {"notes": ["Without the coupling, the valence edge at the zone-boundary point k = (1, 0, 0) has three levels within 251 meV. With it, the second pair of levels there lies 139 meV lower than the first, and the third 326 meV lower. The closest fit to one threefold level has a split-off energy of 200 meV. That doesn't count as a value, since the fit misses one of the levels by 23 meV.", "Without the coupling, the conduction edge isn't a threefold level that lies clear of the other bands, so it gets no split-off energy.", "The remaining notes are on the crystal's structure and ground state.", "At its size, the gap in r²SCAN+rVV10 is typically 20 to 40% too narrow, by our tests, and can be under half the real one."]}, "run_times": {"this_property": ["r²SCAN single point, 2 runs (10 atoms): 7 s (36 k-points) and 15 s (128 k-points) on 4 vCPUs (Intel Xeon).", "r²SCAN single point with band energies (10 atoms, 98 k-points, bands at 132 k-points): 11 s on 16 vCPUs (Intel Xeon).", "r²SCAN single point with band energies (10 atoms, 98 k-points, bands at 29 k-points): 23 s on 4 vCPUs (Intel Xeon).", "r²SCAN+SOC single point with band energies (10 atoms, 48 k-points, with a search for the band edges over many further k-points): 21 s on 16 vCPUs (Intel Xeon).", "Together these used 12 vCPU-minutes."]}}